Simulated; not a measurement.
{"formula": "YSF", "space_group": "P4/nmm", "property": "point defect", "of": {"defect": "O on F's site"}, "method": {"name": "r²SCAN supercell at one k-point, searched from several starting structures in PBEsol, relaxed in VASP, given its energies by single points in our DFT code, corrected for its size, and set against HSE06's band edges", "program": "VASP 6.6.1 for the supercells' structures, with our DFT code for their energies, our DFT code for the band edges and the permittivity, and pydefect 0.10.1 for the correction", "known_error": "Twenty-four acceptors' levels were 0.26 eV from measured ones on average, and mostly too deep, and localised holes were up to 0.8 eV too deep; formation energies were 0.5 eV off for Schottky and Frenkel pairs, nearly all in halides, and a like calculation of neutral oxygen vacancies was 0.8 eV off. All those tests but the oxygen vacancies' had VASP's energies for the supercells, and not our DFT code's. The cells weren't relaxed again in our DFT code, which would usually change the energies only slightly."}, "notes": ["Charges from +1 to −1 were calculated, in a supercell of 48 atoms whose images lie 10.2 Å apart. There, at one mean-value k-point, away from Γ, VASP relaxed ten defect structures with PBEsol, and then, with r²SCAN, the best at each charge that the defect held. A relaxation stops, often at its first step in the second functional, once it is predicted to gain under 4 meV more in the first or 8 meV in the second, and that gain is counted. One that runs out of steps may have up to 50 meV left. The size correction (after Kumagai and Oba) uses a static permittivity of 14.4 to 16.1 by axis.", "The remaining notes are on the crystal's structure and ground state.", "The gap in r²SCAN is typically 20 to 30% too narrow, by our tests."], "caution": "Some of these results are doubtful; see the notes after them.", "structure": {"origin_choice": 2, "cell": {"a": 3.777, "c": 6.822}, "sites": [["Y", "2c", 0.25, 0.25, 0.227], ["S", "2c", 0.25, 0.25, 0.6457], ["F", "2a", 0.75, 0.25, 0]], "relaxed_in": "r²SCAN", "starting_structure": "a calculated one from the Materials Project"}, "values": {"host_band_gap_eV": 2.28, "stable_charges": [1, 0, -1], "transition_levels": [{"charges": "+1/0", "above_valence_band_eV": 0.21, "below_conduction_band_eV": 2.07}, {"charges": "0/-1", "above_valence_band_eV": 0.38, "below_conduction_band_eV": 1.91}], "formation_energy_with_fermi_level_at_valence_band_top_eV": {"+1": null, "0": 1.21, "-1": 1.58}, "formation_energy_with_fermi_level_in_mid_gap_eV": 0.44, "growth_for_these_energies": {"favours_the_defect": "most", "chemical_potentials_from_elements_at_0_K_eV": {"O": -2.69, "F": -3.95}, "in_equilibrium_with": ["elemental S", "solid Y₂O₂S from the Materials Project"]}, "unpaired_electrons": {"+1": null, "0": 1, "-1": 0}}, "ground_state": {"method": "r²SCAN", "program": "our DFT code", "energy_above_hull_meV_per_atom": 0, "magnetic_order": "none"}, "notes_on_the_results": {"notes": ["Aligned by the mean electrostatic potential, HSE06's valence-band top lies 0.38 eV below r²SCAN's, and its conduction-band bottom 0.12 eV above r²SCAN's, whose gap is 1.78 eV with the supercell's settings. Unless it is said below, a deep level stays put while those edges move, so its depth changes by that edge's shift.", "The formation energies and levels are from single points in our DFT code with r²SCAN, at the same k-point, on the structures that VASP relaxed: the perfect cell's and the defect's at charges of +1 and −1, and also as the trapped hole distorts it. The elements' energies are our DFT code's too, as the chemical potentials are. The structures, the spins, the orbitals that decide which states count and the relaxation that follows a capture are VASP's. So are r²SCAN's own gap and band edges above.", "At the level (0/−1) the hole is localised on a pair of S that were 3.31 Å apart, though it is at the point of spreading. Its energy is taken from the orbital that it empties, in the distorted cell with that orbital filled, since r²SCAN would spread it out, and moves with the valence-band top from r²SCAN to HSE06. In our tests holes that spread this far over their neighbours came out 0.2 to 0.3 eV too deep in a cell of the usual size.", "At a charge of −1, it has 4 Y at 2.29 Å and 4 F at 2.73 Å, where F had 4 Y at 2.44 Å and 4 F at 2.67 Å. At a charge of +1, it has 1 S at 1.74 Å, 3 Y at 2.32 to 2.47 Å and 2 F at 2.51 Å, where F had 4 Y at 2.44 Å and 4 F at 2.67 Å (of which 1 Y is now 3.61 Å away and 2 F are now 3.25 Å away), and lies 1.0 Å off the site. At a charge of 0 the defect has the localised hole. It is shared by two S, which close from 3.31 to 3.04 Å and hold 26% of its orbital each.", "The following capture's numbers are only for information, and aren't settled, since the carrier is loosely trapped, and in GaN such a one's emission came out 0.8 eV too low. At a charge of 0 the defect can capture an electron from the conduction-band bottom, which frees 1.91 eV. The atoms then move, by 2.1 amu^½ Å in mass-weighted distance, and give 0.63 eV to phonons, so the emission peaks at 1.28 eV. Of that relaxation, 0.27 eV is the correction for the cell's size, mostly for the ions' polarisation beyond it. The motion and its forces are only those within the cell. By the forces that set off that motion, the phonons' mean energy is 31 meV, and so the Huang–Rhys factor is 20. That makes the band 0.33 eV wide at half its height in the cold, and 0.45 eV at 300 K. The two states' parabolas cross 0.65 eV up, which is the classical barrier to capture without light. Any error in HSE06's gap passes into these energies.", "F₂ and O₂ are taken as no richer than at 1000 K and 1 bar, and all else is at 0 K. With the Fermi level less than 0.70 eV below the conduction-band bottom its energy is below zero, so it would form until it had pushed the Fermi level back.", "The charge 0 is stable by only 0.08 eV, which is within this method's error, so it may not be stable at all. Only the nearest neighbours are listed, so longer bonds may be left out.", "With two or more holes, this defect may have a lower structure than the search found, since the atoms around it can then bond or move in more ways than were tried. So the values that this is likeliest to change aren't given, and the others are for the structures that were found.", "The remaining notes are on the crystal's structure and ground state.", "Only estimates put some other structures of this formula higher, so one may still be lower. They rest partly on a stored DFT result in our DFT code's r²SCAN, and partly on a structure that a learned potential relaxed, and DFT didn't."]}, "run_times": {"this_property": ["Our DFT code, r²SCAN single point, 5 runs: from 4 s (6 atoms, 100 k-points) to 27 s (48 atoms, 1 k-point, charged cell) on 4 vCPUs, summing to 87 s.", "Our DFT code, HSE06 single point (6 atoms, 108 k-points): 10 s on 16 vCPUs (AMD EPYC).", "Our DFT code, r²SCAN single point with band energies, 2 runs (6 atoms, 216 k-points): 6 s (bands at 4 k-points) and 10 s (bands at 18 k-points) on 4 vCPUs.", "Our DFT code, r²SCAN DFPT Γ-point phonons, permittivity and Born charges with their ground state (6 atoms, 150 k-points, further k-points of its own for the field's response): 30 s on 4 vCPUs (AMD EPYC).", "pydefect, finite-size charge corrections, 17 runs: 2 to 4 s each on 4 vCPUs, summing to 44 s.", "Its runs, timed or not, include those on the perfect crystal, and any on an element, but not those behind its hull of competing phases."]}}